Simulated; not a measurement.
{"property": "hyperfine couplings of a paramagnetic defect, as ESR and ENDOR would see them", "host": "rutile GeO₂", "formula": "GeO2", "defect": "Y on a site of Ge", "symbol": "Y_Ge", "charge": 0, "spin_S": "1/2", "method": "Every coupling is calculated by DFT, and not measured, in the plane-wave PAW program VASP 6.6.1 (a patched build), with the tensors as in Szász, Hornos, Marsman and Gali (Phys. Rev. B 88, 075202). Each is under its method's name: the screened hybrid HSE06; DD-PBE0, an unscreened hybrid with a share of 1/ε∞ = 0.249 of exact exchange (with ε∞ from r²SCAN in our DFT code); the meta-GGA r²SCAN; or the GGA PBEsol. With less exact exchange a trapped carrier tends to spread further. The cell has 144 sites, on r²SCAN's lattice from our DFT code, with the Γ point alone, a cutoff of 400 eV and the PAW files Ge_d_GW, O and Y_sv. The starting structure and the spin came from an earlier search over sites, shapes and spins, in r²SCAN and HSE06 in our DFT code. HSE06 relaxed it at that spin, aiming at forces under 0.05 eV/Å. Each method was then made self-consistent at that one structure and spin, from HSE06's orbitals. The contact term includes VASP's perturbative term for the core's polarisation at O, which VASP finds with a GGA's potential in every method. It leaves out the frozen core's polarisation at Ge and Y. The calculation is scalar-relativistic, with no spin–orbit coupling, and so has no g shift and no orbital term. It has no vibrations either. Nuclear spins, moments and abundances are from EasySpin's table, after Stone (IAEA INDC(NDS)-0658 and 0650).", "lab_check": "For nuclei other than transition-metal guests' own, the method passed its check against 73 measured couplings of 45 centres: HSE06's median error in a coupling's size was 7%, with 65 within 30%. DD-PBE0's was 7%, r²SCAN's 10% and PBEsol's 19%. HSE06's median error in 16 measured quadrupole couplings' sizes was 8%, and 58 of 71 centres had the point group of their source's model. Signs weren't checked, and many of the measured values were read from abstracts or from others' tables. Another 8 measured centres have no finished calculation.", "known_error": "In tests in HSE06 on a few centres, the largest coupling of the atom with the most spin changed by up to 7% in a cell twice as large (5 centres, in SiC, AlN, Si₃N₄ and HfO₂), by up to 3% with a higher cutoff and finer grids (9 centres), and by under 1% when relaxed further (10). In the first two of those tests, weaker couplings changed by up to 11% and 6%. All of those were at the Γ point. For five more centres in smaller cells of InGaZnO₄, In₂O₃ and ZnO, three of them at a mean-value point, the higher cutoff and finer grids changed none by over 4%. In narrower gaps the spin reaches further, and the errors are larger: for Se⁺ in Si, in PBEsol, 512 sites on a mesh changed the nearest Si's coupling by about 20%, and a weaker one by over a factor of two. Each PAW file was tested on a few small radicals or free ions, against all-electron X2C in PySCF in the same functional, with the coupling's operator by our own code. Each isotope below has VASP's error in a for the worst test with s-like spin, and for the worst with pure p or d spin, whose a comes from polarisation alone, where there was such a test. Those errors are percentages of the all-electron HSE06 value, and a positive one lies on the side away from zero. With p or d spin, much of r²SCAN's and PBEsol's difference from HSE06 in a is this error in the core's treatment, so b and the atoms' spins compare the functionals more fairly. The field gradients weren't tested in that way. Quadrupole couplings of B, Zn, Ga, Ge and In may be somewhat off. Searching 47 defects again, with three times the random moves, found a state that was over 0.1 eV lower at 5 of their 154 stable charges (3%), all in oxides.", "definitions": "Couplings are for H = S·A·I, with the state's whole spin S, and include the sign of the isotope's magnetic moment. The isotropic part a is the contact term. The axial part b is half of the dipolar principal value of largest size, so an axial tensor has a + 2b along its axis and a − b across it. At g = 2, 28.0 MHz splits a line by 1 mT. Vzz is the electric field gradient's principal value of largest size, and η is |Vxx − Vyy|/|Vzz|. In the methods other than HSE06, b and Vzz are from the principal values whose axes lie nearest to HSE06's. An atom's spin is the net spin, in electrons, of all the space that is nearer to it than to any other atom, so a vacancy's is shared among its neighbours. The parts by angular momentum are those within its PAW sphere, which misses much of a diffuse orbital and can take in some of a neighbour's. Places are in Å from the defect's middle. They and the axes are in the Cartesian frame of the primitive cell below. A small v is a vacancy.", "structure_in_HSE06": {"in_words": "One Y lies on a 6-fold site of Ge, with 8 O at 2.05 to 3.02 Å.", "atoms_as_element_x_y_z_spin": ["Y 0.00 0.00 0.00 0.00", "O 0.78 -0.78 1.73 0.00", "O 0.77 -0.77 -1.78 0.00", "O -1.69 -1.27 -0.05 0.01", "O 1.27 1.69 -0.05 0.01", "O -1.07 1.07 1.57 0.00", "O -1.09 1.09 -1.70 0.79"]}, "spin_on_all_atoms_by_element": {"HSE06": {"Ge": -0.02, "O": 1.03, "Y": -0.01}, "DD-PBE0": {"Ge": -0.02, "O": 1.03, "Y": -0.01}, "r²SCAN": {"Ge": -0.04, "O": 1.04, "Y": -0.01}, "PBEsol": {"Ge": -0.03, "O": 1.03, "Y": 0.0}}, "isotopes": {"⁸⁹Y": {"I": "1/2", "γ/2π_MHz/T": -2.095, "natural_abundance_percent": 100.0, "tests_on_radicals": {"with pure d spin": "none", "with s-like spin": {"all_electron_a_in_HSE06_MHz": -782, "VASP's_error_percent": {"HSE06": 3, "r²SCAN": 4, "PBEsol": 3}}, "VASP's_error_in_b_in_HSE06_percent": 8}}, "¹⁷O": {"I": "5/2", "γ/2π_MHz/T": -5.774, "Q_barn": -0.0256, "natural_abundance_percent": 0.038, "tests_on_radicals": {"with s-like spin": {"all_electron_a_in_HSE06_MHz": -275, "VASP's_error_percent": {"HSE06": 3, "r²SCAN": 15, "PBEsol": 6}}, "with pure p spin": {"all_electron_a_in_HSE06_MHz": -58.8, "VASP's_error_percent": {"HSE06": 5, "r²SCAN": 69, "PBEsol": 19}}, "VASP's_error_in_b_in_HSE06_percent": 2}}, "⁷³Ge": {"I": "9/2", "γ/2π_MHz/T": -1.49, "Q_barn": -0.19, "natural_abundance_percent": 7.73, "tests_on_radicals": {"with s-like spin": {"all_electron_a_in_HSE06_MHz": -209, "VASP's_error_percent": {"HSE06": -3, "r²SCAN": -4, "PBEsol": 0}}, "with pure p spin": {"all_electron_a_in_HSE06_MHz": -60.2, "VASP's_error_percent": {"HSE06": -12, "r²SCAN": -18, "PBEsol": 1}}, "VASP's_error_in_b_in_HSE06_percent": -1}}}, "about_the_shells": "No symmetry was imposed on the runs. The approximate point group has those of the crystal's operations that keep the nearby atoms within 0.07 Å (0.2 Å in a flexible network, if its bonds match), and the main spins and their couplings within 15%, in HSE06 or on a mesh if one was run. Spins and tensors are averaged over it, since the supercell and its k-point often have less symmetry than the defect. Where they split like nuclei by more than that, the group found is too low. A shell is the nuclei of one element that lie about as far from the defect's middle and whose principal values match within about 5% of the largest, by symmetry or by chance. Its values are their mean, and its place, neighbours and axis are those of one of them. Only the defect's own atoms, those with the most spin and the most strongly coupled are given, and none that lies nearly as close to the defect's image in the next cell. The values are for one frozen structure, whose spin can be gathered on fewer atoms than ESR finds. A real centre that hops or tunnels between like distortions shows their average, and one on another of the host's sites may differ.", "approximate_point_group": "Cs", "shells": [{"nucleus": "⁸⁹Y", "count": 1, "role": "the defect's own", "place_Å": "0.00 0.00 0.00", "from_the_nearest_atom_with_the_most_spin_Å": 2.3, "neighbours": "8 O at 2.05 to 3.02 Å", "spin_on_each_atom": {"HSE06": -0.005, "DD-PBE0": -0.005, "r²SCAN": -0.005, "PBEsol": -0.004}, "spin_in_its_sphere_in_HSE06": {"s": -0.001, "p": -0.005, "d": -0.006}, "isotropic_a_MHz": {"HSE06": 4.37, "DD-PBE0": 4.4, "r²SCAN": 3.53, "PBEsol": 2.64}, "axial_b_MHz": {"HSE06": 0.25, "DD-PBE0": 0.25, "r²SCAN": 0.18, "PBEsol": 0.09}, "principal_values_in_HSE06_MHz": [4.86, 4.22, 4.03], "axis_of_b_in_HSE06": "0.50 -0.50 0.71"}, {"nucleus": "¹⁷O", "count": 1, "role": "the one with the most spin in HSE06", "place_Å": "-1.09 1.09 -1.70", "neighbours": "2 Ge at 1.93 to 1.96 Å and 1 Y at 2.30 Å", "spin_on_each_atom": {"HSE06": 0.789, "DD-PBE0": 0.792, "r²SCAN": 0.491, "PBEsol": 0.349}, "spin_in_its_sphere_in_HSE06": {"s": 0.012, "p": 0.642}, "isotropic_a_MHz": {"HSE06": -51.5, "DD-PBE0": -51.0, "r²SCAN": -58.3, "PBEsol": -14.3}, "core's_part_of_a_in_HSE06_MHz": 102, "axial_b_MHz": {"HSE06": -121, "DD-PBE0": -121, "r²SCAN": -75.7, "PBEsol": -52.0}, "principal_values_in_HSE06_MHz": [-293, 70.6, 67.5], "axis_of_b_in_HSE06": "0.71 0.71 0.00", "quadrupole_coupling_eQVzz/h_MHz": {"HSE06": -11.9, "DD-PBE0": -12.0, "r²SCAN": -5.1, "PBEsol": -1.71}, "η_in_HSE06": 0.78}, {"nucleus": "¹⁷O", "count": 2, "place_Å": "1.15 1.55 -2.91", "from_the_nearest_atom_with_the_most_spin_Å": 2.58, "neighbours": "3 Ge at 1.88 to 1.93 Å", "spin_on_each_atom": {"HSE06": 0.041, "DD-PBE0": 0.041, "r²SCAN": 0.051, "PBEsol": 0.048}, "spin_in_its_sphere_in_HSE06": {"s": 0.001, "p": 0.038}, "isotropic_a_MHz": {"HSE06": -7.2, "DD-PBE0": -7.21, "r²SCAN": -7.51, "PBEsol": -3.37}, "core's_part_of_a_in_HSE06_MHz": 6.22, "axial_b_MHz": {"HSE06": -7.85, "DD-PBE0": -7.79, "r²SCAN": -9.0, "PBEsol": -7.96}, "principal_values_in_HSE06_MHz": [-22.9, 0.85, 0.45], "axis_of_b_in_HSE06": "0.92 -0.20 -0.33", "quadrupole_coupling_eQVzz/h_MHz": {"HSE06": 7.6, "DD-PBE0": 7.6, "r²SCAN": 7.0, "PBEsol": 6.95}, "η_in_HSE06": 0.13}, {"nucleus": "¹⁷O", "count": 2, "place_Å": "-3.25 1.54 -2.91", "from_the_nearest_atom_with_the_most_spin_Å": 2.52, "neighbours": "3 Ge at 1.87 to 1.92 Å", "spin_on_each_atom": {"HSE06": 0.035, "DD-PBE0": 0.035, "r²SCAN": 0.045, "PBEsol": 0.043}, "spin_in_its_sphere_in_HSE06": {"s": 0.001, "p": 0.033}, "isotropic_a_MHz": {"HSE06": -3.9, "DD-PBE0": -3.9, "r²SCAN": -5.06, "PBEsol": -1.85}, "core's_part_of_a_in_HSE06_MHz": 5.44, "axial_b_MHz": {"HSE06": -6.95, "DD-PBE0": -6.9, "r²SCAN": -8.19, "PBEsol": -7.35}, "principal_values_in_HSE06_MHz": [-17.8, 3.25, 2.84], "axis_of_b_in_HSE06": "0.80 -0.47 0.37", "quadrupole_coupling_eQVzz/h_MHz": {"HSE06": 7.43, "DD-PBE0": 7.42, "r²SCAN": 7.08, "PBEsol": 7.13}, "η_in_HSE06": 0.03}, {"nucleus": "⁷³Ge", "count": 1, "place_Å": "-0.11 0.11 -3.06", "from_the_nearest_atom_with_the_most_spin_Å": 1.93, "neighbours": "6 O at 1.79 to 1.93 Å", "spin_on_each_atom": {"HSE06": -0.008, "DD-PBE0": -0.008, "r²SCAN": -0.007, "PBEsol": -0.005}, "spin_in_its_sphere_in_HSE06": {"s": -0.003, "p": -0.007, "d": -0.002}, "isotropic_a_MHz": {"HSE06": 7.21, "DD-PBE0": 7.11, "r²SCAN": 7.06, "PBEsol": 6.0}, "axial_b_MHz": {"HSE06": 0.22, "DD-PBE0": 0.22, "r²SCAN": 0.19, "PBEsol": 0.1}, "principal_values_in_HSE06_MHz": [7.66, 7.21, 6.77], "quadrupole_coupling_eQVzz/h_MHz": {"HSE06": 29.5, "DD-PBE0": 29.6, "r²SCAN": 24.4, "PBEsol": 22.2}, "η_in_HSE06": 0.67}, {"nucleus": "⁷³Ge", "count": 1, "place_Å": "-2.47 2.47 -1.48", "from_the_nearest_atom_with_the_most_spin_Å": 1.96, "neighbours": "6 O at 1.83 to 1.96 Å", "spin_on_each_atom": {"HSE06": -0.008, "DD-PBE0": -0.008, "r²SCAN": -0.007, "PBEsol": -0.005}, "spin_in_its_sphere_in_HSE06": {"s": -0.002, "p": -0.007, "d": -0.002}, "isotropic_a_MHz": {"HSE06": 6.59, "DD-PBE0": 6.49, "r²SCAN": 6.47, "PBEsol": 5.48}, "axial_b_MHz": {"HSE06": 0.17, "DD-PBE0": 0.17, "r²SCAN": 0.16, "PBEsol": 0.09}, "principal_values_in_HSE06_MHz": [6.93, 6.53, 6.31], "axis_of_b_in_HSE06": "0.70 -0.70 -0.12", "quadrupole_coupling_eQVzz/h_MHz": {"HSE06": 17.5, "DD-PBE0": 17.6, "r²SCAN": 13.8, "PBEsol": 12.5}, "η_in_HSE06": 0.8}, {"nucleus": "⁷³Ge", "count": 2, "place_Å": "-2.38 -2.01 -4.35", "from_the_nearest_atom_with_the_most_spin_Å": 4.28, "neighbours": "6 O at 1.88 to 1.91 Å", "spin_on_each_atom": {"HSE06": 0.0, "DD-PBE0": 0.0, "r²SCAN": -0.001, "PBEsol": -0.001}, "spin_in_its_sphere_in_HSE06": {"d": 0.001}, "isotropic_a_MHz": {"HSE06": 1.35, "DD-PBE0": 1.31, "r²SCAN": 1.94, "PBEsol": 1.46}, "axial_b_MHz": {"HSE06": -0.1, "DD-PBE0": -0.1, "r²SCAN": -0.04, "PBEsol": -0.03}, "principal_values_in_HSE06_MHz": [1.45, 1.44, 1.15], "axis_of_b_in_HSE06": "0.43 0.55 0.72", "quadrupole_coupling_eQVzz/h_MHz": {"HSE06": 16.3, "DD-PBE0": 16.3, "r²SCAN": 16.0, "PBEsol": 16.1}, "η_in_HSE06": 0.5}, {"nucleus": "⁷³Ge", "count": 1, "place_Å": "-2.38 2.38 -4.35", "from_the_nearest_atom_with_the_most_spin_Å": 3.22, "neighbours": "6 O at 1.87 to 1.92 Å", "spin_on_each_atom": {"HSE06": -0.001, "DD-PBE0": -0.001, "r²SCAN": -0.002, "PBEsol": -0.001}, "spin_in_its_sphere_in_HSE06": {"p": -0.001}, "isotropic_a_MHz": {"HSE06": 1.28, "DD-PBE0": 1.26, "r²SCAN": 1.92, "PBEsol": 1.7}, "axial_b_MHz": {"HSE06": -0.06, "DD-PBE0": -0.06, "r²SCAN": -0.04, "PBEsol": -0.03}, "principal_values_in_HSE06_MHz": [1.34, 1.33, 1.16], "axis_of_b_in_HSE06": "0.46 -0.46 0.76", "quadrupole_coupling_eQVzz/h_MHz": {"HSE06": 19.2, "DD-PBE0": 19.2, "r²SCAN": 18.0, "PBEsol": 17.7}, "η_in_HSE06": 0.87}], "agreement_between_methods": {"about": "Each is against HSE06. The overlap is 1 − Σ|s − s′|/Σ(|s| + |s′|) over all atoms, and is 1 where their spins are the same. The counts and the mean are over the shells above that have a principal value of 5 MHz or more in HSE06, and the mean is of the changes' sizes, in the principal value whose axis lies nearest to that of HSE06's largest. DD-PBE0 has nearly HSE06's share of exact exchange in this host, so their agreement is little test.", "DD-PBE0": {"overlap_of_the_atoms'_spins": 1.0, "shells_with_the_same_sign_of_a": "5 of 5", "same_strongest_shell": true, "mean_change_in_the_largest_principal_value_percent": 1}, "r²SCAN": {"overlap_of_the_atoms'_spins": 0.71, "shells_with_the_same_sign_of_a": "5 of 5", "same_strongest_shell": true, "mean_change_in_the_largest_principal_value_percent": 13}, "PBEsol": {"overlap_of_the_atoms'_spins": 0.57, "shells_with_the_same_sign_of_a": "5 of 5", "same_strongest_shell": true, "mean_change_in_the_largest_principal_value_percent": 24}}, "host_crystal": {"space_group": "P4_2/mnm", "primitive_cell_Å": ["0.0000 0.0000 2.8701", "4.4116 0.0000 0.0000", "0.0000 4.4116 0.0000"], "supercell_matrix": [[3, 0, 2], [-3, 2, 0], [-3, 0, 2]], "nearest_image_Å": 12.3}, "run_times": ["a rough start in PBEsol or PBEsol+U, an HSE06 relaxation, and the couplings in HSE06 and then in the three other methods, in VASP (144 atoms): 4,585 s on 16 vCPUs (Intel Xeon)."]}